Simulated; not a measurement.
{"formula": "Mg2CuAu4In", "space_group": "R-3m", "property": "orbital make-up of the electronic states", "method": {"name": "r²SCAN, with Löwdin's projections of the states", "program": "our DFT code", "known_error": "In our tests on 61 crystals, our DFT code and VASP agreed within 0.05 eV on a centre and 1 point on a share nine times in ten, but another choice of orbitals often changes a share by 10 to 60% of itself, and typically moves a centre by 0.1 eV, or by 0.3 for an early metal's d and 0.7 for a metal's p."}, "notes": ["Our DFT code projects the states on free atoms' orbitals, made orthogonal by Löwdin's method, and our own script averages over energy, so counts and shares are approximate.", "A shell's centre is the mean energy of the middle 80% of its filled states, over all its element's atoms, and its marks are the means around their 10% and 90% points. Its count includes its share of the bonds, so a formally empty shell has one too.", "Energies are from the Fermi level, and states are counted down to −12 eV, or −17 for In 5s and In 5p. A shell may have gaps between its marks, so its centre is a mean and needn't be a level. Weight in a distant band can pull a mark far out, and the centre too.", "Densities of states are of both spins, and are converged to about 5%, except beside narrow peaks and in dips. Those at the Fermi level are averaged over about 0.1 eV, so beside a steep edge they take in its tail.", "These states are calculated without spin–orbit coupling, which would split Au 5d and In 5p."], "caution": "Some of these results are doubtful; see the notes after them.", "values": {"filled_shells": {"Cu 3d": {"electrons_per_atom": 9.8, "centre_eV": -2.51, "lower_mark_eV": -4.3, "upper_mark_eV": -1.9}, "Au 5d": {"electrons_per_atom": 9.8, "centre_eV": -5.05, "lower_mark_eV": -6.2, "upper_mark_eV": -3.5}, "In 5s": {"electrons_per_atom": 1.5, "centre_eV": -6.18, "lower_mark_eV": -9.2, "upper_mark_eV": -1.2}, "In 5p": {"electrons_per_atom": 2.9, "centre_eV": -3.81, "lower_mark_eV": -7.3, "upper_mark_eV": -0.6}}, "states_at_the_fermi_level_per_eV_per_atom": 0.25, "mean_states_per_eV_per_atom_in_ranges_from_the_fermi_level": {"−1.5 to 0 eV": 0.29, "−0.3 to 0 eV": 0.25, "0 to 0.3 eV": 0.25, "0 to 1.5 eV": 0.25}, "shares_at_the_fermi_level_percent": {"In 5p": 22, "Au 5d": 11, "In 5s": 5, "Cu 3d": 4, "the rest": 58}, "states_at_the_fermi_level_per_eV_per_atom_of_its_element": {"Cu 3d": 0.088, "Au 5d": 0.058, "In 5s": 0.1, "In 5p": 0.44}}, "structure": {"cell": {"a": 4.58, "c": 22.745}, "sites": [["Mg", "6c", 0, 0, 0.2523], ["Cu", "3a", 0, 0, 0], ["Au", "6c", 0, 0, 0.118], ["Au", "6c", 0, 0, 0.3707], ["In", "3b", 0, 0, 0.5]], "relaxed_in": "r²SCAN", "starting_structure": "a calculated one from the Alexandria database"}, "ground_state": {"method": "r²SCAN", "program": "our DFT code", "energy_above_hull_meV_per_atom": 32, "magnetic_order": "none"}, "notes_on_the_results": {"notes": ["Within 1.5 eV of the Fermi level the density of states, per eV and atom and averaged over about 0.1 eV, is highest (0.37) at the lower end of that range. Within 1.5 eV of the Fermi level it is lowest (0.22) at +1.10 eV.", "The rest of the states lies in shells that aren't named, such as most elements' outer s, or in no orbital, as between the atoms. At the Fermi level it is so large that the named shells are a poor description. Most metals' empty p shells aren't projected on, so their neighbours' counts and shares take in part of that weight."]}, "run_times": {"this_property": ["Our DFT code, r²SCAN single point with density of states (8 atoms, 9×9×9 k-mesh, 17×17×17 k-mesh for the density of states): 25 s on 16 vCPUs (AMD EPYC)."]}}